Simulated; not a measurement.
{"formula": "Ti6Co5Pd", "space_group": "Immm", "property": "magnetic ground state among collinear orders", "method": {"name": "r²SCAN", "program": "dft", "known_error": "On metals of V to Ni other than oxides and halides in our tests, it told rightly whether a magnet has a net moment or is an antiferromagnet in 82 of 96, made strong magnets' net moments 14% too large on average, and gave moments to 13 of 22 that have no magnetic order. Its competing phases and elements may have used any of our builds. Put on one zero, their energies agreed within 0.13 meV per atom in nine of ten, but about one magnetic run in fifty ended in another state."}, "notes": ["The moments are spins alone, and a site's is that within a sphere whose radius is about 0.4 of its atom's shortest bond.", "A label such as Ti1 counts that element's sites, in the structure's order.", "The polarisation is averaged over about 0.1 eV.", "Moments that are too large can reverse the polarisation's sign, as they do in iron.", "r²SCAN puts the magnetic metals Cr, Fe and Co too low in energy beside many of their compounds, so one that has been made can seem unstable, most of all where that element is among its competing phases.", "In our tests r²SCAN made most magnetic metals' net moments too large, a few by over half. A weak moment can be several times too large, and even a large one may not be real."], "caution": "Some of these results are doubtful; see the notes after them.", "structure": {"cell": {"a": 4.272, "b": 6.058, "c": 12.796}, "sites": [["Ti", "4g", 0, 0.2379, 0], ["Ti", "8l", 0, 0.2557, 0.329], ["Co", "2b", 0, 0.5, 0.5], ["Co", "4i", 0, 0, 0.1661], ["Co", "4j", 0.5, 0, 0.3351], ["Pd", "2c", 0.5, 0.5, 0]], "relaxed_in": "r²SCAN", "starting_structure": "a calculated one from the Alexandria database"}, "values": {"magnetic_order": "ferromagnetic", "kind_of_order_is_decided_in_this_method": true, "net_moment_μB_per_formula_unit": 5.19, "magnetisation_T": 0.37, "site_moments_μB": {"Ti1": -0.2, "Ti2": -0.2, "Co1": 1.47, "Co2": 1.5, "Co3": 1.5, "Pd": 0.08}, "spin_polarisation_at_fermi_level_percent": 34, "list_of_orders": [{"order": "parallel spins", "energy_meV_per_magnetic_atom": 0}, {"order": "spins opposed in none of the Co1–Co2 pairs at 3.01 Å, 1/4 of the Co2–Co3 pairs at 3.03 Å and none of the Co3–Co3 pairs at 4.22 Å", "energy_meV_per_magnetic_atom": 20}, {"order": "spins opposed in none of the Co1–Co2 pairs at 3.01 Å, 1/4 of the Co2–Co3 pairs at 3.03 Å and all of the Co3–Co3 pairs at 4.22 Å", "energy_meV_per_magnetic_atom": 23}, {"order": "spins opposed in all of the Co1–Co2 pairs at 3.01 Å, none of the Co2–Co3 pairs at 3.03 Å and none of the Co3–Co3 pairs at 4.22 Å", "energy_meV_per_magnetic_atom": 43}]}, "ground_state": {"method": "r²SCAN", "program": "dft", "energy_above_hull_meV_per_atom": 37}, "notes_on_the_results": {"notes": ["By their coarse meshes of k-points, the list's energies can be several meV off.", "This is the lowest state found from 24 collinear starts. The list's distances and energies, per Co, are from rougher runs with fewer k-points, on the structure relaxed from parallel spins. With the two compared states relaxed and with the full k-points, the best other state of short period (spins opposed in none of the Co1–Co2 pairs at 3.01 Å, 1/4 of Co2–Co3 at 3.03 Å and all of Co3–Co3 at 4.22 Å) lies 17.5 meV per Co higher. An order that turns over less often, as with two layers up and two down, or unevenly, as with one spin in four, lies closer to parallel spins, at +13.9 meV per Co with the full k-points, but isn't counted as the best other state. The list leaves out further states, from +40 up."]}}